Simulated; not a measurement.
{"conductor": "Cu2Al3 (D513)", "space_group": "P-3m1 (164)", "shape": "a free-standing (11-20) film", "atoms_in_the_bare_cut's_repeat": "Al9Cu6", "nominal_thickness_nm_at_r²SCAN's_lattice": 0.61, "series": ["The (11-20) films of Cu2Al3 (D513)", "Conductors' bare films of about 0.7 nm in thickness"], "about": "The ballistic conductance counts the channels that are open along the current, with the atoms at rest. It's the most that this perfect periodic structure could pass, with ideal contacts, and isn't a resistivity: a real line conducts far less once it's longer than a mean free path, and roughness can scatter its surface's states most.", "method": "Plane-wave PAW DFT in VASP, in r²SCAN, PBEsol and RPBE, at 450 eV, with the datasets Al and Cu, about 15 Å of vacuum and no dipole correction. The structure is r²SCAN's, and in PBEsol and RPBE it's scaled evenly to that method's own bulk volume, without being relaxed again. The self-consistent run, which gives the work function, has a Gaussian smearing of 0.06 eV, and k-points that span 60 Å or more. In its fixed potential we took the bands and their slopes at 926 k-points in r²SCAN, on a mesh that is 3 times as fine near the Fermi level. Our own script then continued each level linearly across its cell of that mesh, found the chemical potential at 300 K, and averaged the number of open channels over the electrons' energies. The bulk's values are calculated likewise, along the same direction. The nominal thickness is that of a layer that holds the conductor's atoms at the bulk's mean volume for an atom. The excess energy is at 0 K, over as much of the bulk crystal as its atoms make. 1 fΩ m² is 10⁻¹⁵ Ω m², and one quantum is 77.5 µS.", "structure_found_by": "It's a flat cut through the crystal. It keeps r²SCAN's bulk lattice along its plane, in the shortest repeat. PBEsol relaxed all its atoms, both as cut and from a shaken start with no symmetry. The shaken one ended no lower, to within 6 meV, so r²SCAN then relaxed the other. Longer repeats and other packings weren't searched, so it needn't be the lowest form, and a real film might reconstruct or break up. r²SCAN's relaxation has 0.1 eV of smearing, and k-points that span 40 Å or more. With those it also tried a start with parallel moments and one with mixed signs. No moment of 0.1 μB stayed that lowers the cell by 3 meV, so the final runs start with no spin.", "tests": "Our sums gave free electrons' exact conductance within 1% in one, two and three dimensions, but they can miscount at a node or a small gap, usually upwards, unless the mesh there is very fine. Several metals' bulk conductances are within about 1% of those that a second code, our DFT code, gave by another method, and CoSi's and CuAl2's within 3%. A finer mesh moved most tested bulks' by at most about 1%. In seven films, of Cu, Ru, Mo, NiAl, MoP, CoSi and NbAs, a cutoff of 600 eV, 5 Å more vacuum, denser k-points or a finer mesh for the bands moved r²SCAN's conductance by at most 1.1%, its excess energy by 0.4% and its work function by 0.03 eV (0.7%). ", "lab_check": "The conductance hasn't been checked against measurements. The work functions missed our check, on 24 clean faces of ten elements, in films of 1.5 nm or more, against Derry, Kern and Worth's recommended values (as arXiv:1902.07811 quotes them). On average r²SCAN's were 0.28 eV (5.9%) off, PBEsol's 0.20 eV (4.2%) and RPBE's 0.41 eV (8.7%), mostly too low, where our mark was 5%. Their changes between faces were 38 to 43% off, against a mark of 35%, though about 89% had the right sign.", "results": {"r²SCAN": {"ballistic_conductance_along": {"[0001]": {"in_quanta_of_2e2_over_h_per_nm_of_width": 4.4, "per_area_of_the_cross_section_per_fOhm_m2": 0.555, "the_bulk's_per_fOhm_m2": 0.532, "over_the_bulk's": 1.04, "quanta_with_the_chemical_potential_shifted_by_eV": {"-0.2": 4.22, "-0.1": 4.37, "+0.1": 4.55, "+0.2": 4.6}, "conductivity_over_the_bulk's_if_all_states_had_one_lifetime": 0.881}, "[1-100]": {"in_quanta_of_2e2_over_h_per_nm_of_width": 5.88, "per_area_of_the_cross_section_per_fOhm_m2": 0.741, "the_bulk's_per_fOhm_m2": 0.558, "over_the_bulk's": 1.33, "quanta_with_the_chemical_potential_shifted_by_eV": {"-0.2": 6.34, "-0.1": 6.44, "+0.1": 5.58, "+0.2": 5.57}, "conductivity_over_the_bulk's_if_all_states_had_one_lifetime": 1.15}}, "density_of_states_at_the_chemical_potential_per_eV_and_atom_of_the_conductor": 0.268, "the_bulk's_density_of_states": 0.19, "work_function_eV": 4.64, "excess_energy_eV_per_atom": 0.332, "excess_energy_per_nominal_surface_J_m2": 1.13}, "PBEsol": {"lengths_scaled_by": 1.0001, "ballistic_conductance_along": {"[0001]": {"in_quanta_of_2e2_over_h_per_nm_of_width": 4.44, "per_area_of_the_cross_section_per_fOhm_m2": 0.559, "the_bulk's_per_fOhm_m2": 0.572, "over_the_bulk's": 0.977, "quanta_with_the_chemical_potential_shifted_by_eV": {"-0.2": 4.34, "-0.1": 4.4, "+0.1": 4.62, "+0.2": 5.05}, "conductivity_over_the_bulk's_if_all_states_had_one_lifetime": 0.866}, "[1-100]": {"in_quanta_of_2e2_over_h_per_nm_of_width": 5.93, "per_area_of_the_cross_section_per_fOhm_m2": 0.748, "the_bulk's_per_fOhm_m2": 0.591, "over_the_bulk's": 1.26, "quanta_with_the_chemical_potential_shifted_by_eV": {"-0.2": 6.37, "-0.1": 6.48, "+0.1": 5.65, "+0.2": 5.92}, "conductivity_over_the_bulk's_if_all_states_had_one_lifetime": 1.13}}, "density_of_states_at_the_chemical_potential_per_eV_and_atom_of_the_conductor": 0.28, "the_bulk's_density_of_states": 0.234, "work_function_eV": 4.6, "excess_energy_eV_per_atom": 0.339, "excess_energy_per_nominal_surface_J_m2": 1.15}, "RPBE": {"lengths_scaled_by": 1.0197, "ballistic_conductance_along": {"[0001]": {"in_quanta_of_2e2_over_h_per_nm_of_width": 4.24, "per_area_of_the_cross_section_per_fOhm_m2": 0.524, "the_bulk's_per_fOhm_m2": 0.614, "over_the_bulk's": 0.855, "quanta_with_the_chemical_potential_shifted_by_eV": {"-0.2": 4.17, "-0.1": 4.0, "+0.1": 4.78, "+0.2": 5.61}, "conductivity_over_the_bulk's_if_all_states_had_one_lifetime": 0.728}, "[1-100]": {"in_quanta_of_2e2_over_h_per_nm_of_width": 5.74, "per_area_of_the_cross_section_per_fOhm_m2": 0.71, "the_bulk's_per_fOhm_m2": 0.618, "over_the_bulk's": 1.15, "quanta_with_the_chemical_potential_shifted_by_eV": {"-0.2": 6.26, "-0.1": 6.01, "+0.1": 5.71, "+0.2": 6.19}, "conductivity_over_the_bulk's_if_all_states_had_one_lifetime": 1.03}}, "density_of_states_at_the_chemical_potential_per_eV_and_atom_of_the_conductor": 0.293, "the_bulk's_density_of_states": 0.274, "work_function_eV": 4.41, "excess_energy_eV_per_atom": 0.264, "excess_energy_per_nominal_surface_J_m2": 0.86}}, "agreement_on_the_conductance_per_area": {"[0001]": {"range_across_methods_as_percent_of_their_mean": 6, "it_is": "above the bulk's in some methods, and below it in others"}, "[1-100]": {"range_across_methods_as_percent_of_their_mean": 5, "it_is": "above the bulk's in every method"}}, "inside_the_film": {"about": "In r²SCAN. The shares of the conductance along [0001] weigh each state by its projections on the atoms' spheres, which favour d orbitals.", "layers": 3, "spacings_of_the_top_layers_in_the_bulk_and_here_A": [[2.048, 2.084], [2.048, 2.084]], "percent_of_the_conductance_by_layer_from_the_top": [["Al3Cu2", 34.6], ["Al3Cu2", 30.7], ["Al3Cu2", 34.6]]}, "structure_in_r²SCAN": {"repeat_A": [[4.9895, 0.0, 0.0], [0.0, 7.095, 0.0]], "currents'_directions": {"[0001]": [1.0, 0.0, 0.0], "[1-100]": [0.0, 1.0, 0.0]}, "atoms_A": [["Cu", 0.726, 4.713, 7.511], ["Cu", 4.264, 2.382, 7.511], ["Al", 3.23, 4.73, 7.489], ["Al", 1.76, 2.365, 7.489], ["Al", 0.0, 0.0, 7.33], ["Cu", 0.734, 1.123, 9.55], ["Cu", 4.256, 5.972, 9.55], ["Al", 3.22, 1.195, 9.55], ["Al", 1.77, 5.9, 9.55], ["Al", 0.0, 3.547, 9.55], ["Cu", 0.726, 4.713, 11.589], ["Cu", 4.264, 2.382, 11.589], ["Al", 3.23, 4.73, 11.611], ["Al", 1.76, 2.365, 11.611], ["Al", 0.0, 0.0, 11.77]]}, "run_times": ["r²SCAN relaxation of a bulk crystal, in VASP, 2 runs (5 atoms): 97 to 263 s each on 16 vCPUs (AMD EPYC).", "r²SCAN bands of a bulk crystal, in VASP (5 atoms): 396 s on 32 vCPUs (AMD EPYC).", "PBEsol relaxation of a bulk crystal, in VASP, 2 runs (5 atoms): 46 to 96 s each on 16 vCPUs (AMD EPYC).", "PBEsol bands of a bulk crystal, in VASP (5 atoms): 164 s on 32 vCPUs (AMD EPYC).", "RPBE relaxation of a bulk crystal, in VASP, 2 runs (5 atoms): 24 to 106 s each on 16 vCPUs (Intel Xeon).", "RPBE bands of a bulk crystal, in VASP (5 atoms): 156 s on 32 vCPUs (AMD EPYC).", "PBEsol relaxation of a film, in VASP, 2 runs (15 atoms): 476 to 914 s each on 16 vCPUs (AMD EPYC, Intel Xeon).", "r²SCAN relaxation of a film, in VASP (15 atoms): 803 s on 16 vCPUs (AMD EPYC).", "r²SCAN single point of a film, in VASP, 2 runs (15 atoms): 959 to 983 s each on 16 vCPUs (Intel Xeon).", "r²SCAN bands of a film, in VASP (15 atoms): 14,833 s on 16 vCPUs (Intel Xeon).", "r²SCAN single point of a bulk crystal, in VASP (5 atoms): 443 s on 16 vCPUs (Intel Xeon).", "PBEsol bands of a film, in VASP (15 atoms): 7,650 s on 16 vCPUs (AMD EPYC).", "PBEsol single point of a bulk crystal, in VASP (5 atoms): 228 s on 16 vCPUs (AMD EPYC).", "RPBE bands of a film, in VASP (15 atoms): 5,912 s on 16 vCPUs (AMD EPYC).", "RPBE single point of a bulk crystal, in VASP (5 atoms): 222 s on 16 vCPUs (Intel Xeon)."]}